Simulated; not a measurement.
{"formula": "In4Se3S", "space_group": "Pmn2_1", "property": "effective masses", "method": {"name": "r²SCAN+rVV10 without spin–orbit coupling or phonons, as the bare bands' conductivity masses, averaged over each edge's carriers at 300 K", "program": "The DFT code and BoltzTraP2 26.3.1", "known_error": "In our tests against HSE06 with spin–orbit coupling, r²SCAN's mean masses were 8% off for the electrons of 12 semiconductors and 13% off for the holes of nine, which were mostly too light."}, "notes": ["The layers lie in the ac plane.", "A carrier's mass is the harmonic mean over directions.", "The distance to the next band is the least at one k-point, among the states within 0.1 eV of the edge.", "Spin–orbit coupling splits a degenerate valence top, and can make the holes' density-of-states mass lighter.", "Coordinates of k are in the reciprocal axes of the conventional cell."], "caution": "The crystal's structure or ground state is in some doubt; see the notes after the results.", "structure": {"cell": {"a": 8.014, "b": 9.807, "c": 6.536}, "sites": [["In", "2a", 0, 0.1544, 0], ["In", "2a", 0, 0.8393, 0.4687], ["In", "4b", 0.2473, 0.6284, 0.9502], ["Se", "2a", 0, 0.2225, 0.5519], ["Se", "4b", 0.2502, 0.6271, 0.5495], ["S", "2a", 0, 0.762, 0.0514]], "relaxed_in": "r²SCAN+rVV10", "starting_structure": "a calculated one from the Alexandria database"}, "values": {"electron_mass_mₑ": 0.44, "electron_masses_by_direction_mₑ": {"along a": 0.33, "along b": 0.36, "along c": 1.1}, "electron_mass_within_layers_mₑ": 0.5, "electron_density_of_states_mass_mₑ": 0.49, "effective_density_of_conduction_states_at_300_K_per_cm3": 8.7e+18, "conduction_bottom_at": "zone-boundary point k = (0, 0.5, 0)", "distance_to_the_next_conduction_band_eV": 0.59, "hole_mass_mₑ": 1.0, "hole_masses_by_direction_mₑ": {"along b": 0.8, "along a": 1.1, "along c": 1.2}, "hole_mass_within_layers_mₑ": 1.2, "hole_density_of_states_mass_mₑ": 2.0, "effective_density_of_valence_states_at_300_K_per_cm3": 6.9e+19, "valence_top_at": "zone-boundary point k = (0, 0, 0.5)", "distance_to_the_next_valence_band_eV": 0.0}, "ground_state": {"method": "r²SCAN+rVV10", "program": "dft", "energy_above_hull_meV_per_atom": 149, "magnetic_order": "none"}, "notes_on_the_results": {"notes": ["Two bands meet at the valence top, to within 5 meV.", "The remaining notes are on the crystal's structure and ground state.", "At its size, the gap in r²SCAN+rVV10 is typically 20 to 40% too narrow, by our tests, and can be under half the real one."]}, "run_times": {"this_property": ["r²SCAN+rVV10 single point with band energies, 6 runs (16 atoms, 54 k-points): from 17 s (bands at 30 k-points) to 78 s (bands at 320 k-points) on 16 vCPUs, summing to 5.1 min.", "r²SCAN+rVV10 single point with band energies (16 atoms, 54 k-points, bands at 1 k-point): 24 s on 4 vCPUs (AMD EPYC).", "BoltzTraP2, band interpolation and Boltzmann transport (16 atoms, 5 bands, 597 irreducible k-points): 13 s on 4 vCPUs (AMD EPYC).", "Together these used 84 vCPU-minutes."]}}